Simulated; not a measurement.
{"formula": "La2CuGe2", "space_group": "C2/m", "property": "electric field gradients and quadrupole couplings", "method": {"name": "r²SCAN", "program": "dft", "known_error": "These runs use the DFT code's usual PAW data, as the ground state did."}, "notes": ["The gradients are for atoms at rest. Vzz is the tensor's principal value of largest size. A coupling is the size of eQVzz/h, for the isotope's tabulated quadrupole moment Q (Stone, IAEA, INDC(NDS)-0833, 2021). A site's number counts its element's sites in the structure's order.", "At La1, La2, Ge1 and Ge2, a coarser mesh of k-points may change the gradient by up to a quarter, or by 0.04 × 10²¹ V/m² where it is small.", "The gradients are those of the magnetic state, whose order, uneven filling of the orbitals or slight distortion can give a site a gradient or an asymmetry that the structure's symmetry forbids. Where it makes a site's atoms differ, the largest is given. An NQR line leaves out the hyperfine field of that order, which would split it."], "caution": "Some of these results are doubtful; see the notes after them.", "structure": {"cell": {"a": 11.305, "b": 4.367, "c": 11.028, "beta": 118.62}, "sites": [["La", "4i", 0.1093, 0, 0.4112], ["La", "4i", 0.2896, 0, 0.8502], ["Cu", "4i", 0.4472, 0, 0.1866], ["Ge", "4i", 0.0418, 0, 0.9126], ["Ge", "4i", 0.3899, 0, 0.3808]], "relaxed_in": "r²SCAN", "starting_structure": "a calculated one from the Alexandria database"}, "values": {"sites": {"La1": {"Vzz_1e21_V_per_m2": -8.97, "asymmetry": 0.99, "isotope": "139La", "quadrupole_coupling_size_MHz": 44.7, "highest_NQR_line_MHz": 8.56}, "La2": {"Vzz_1e21_V_per_m2": 3.42, "asymmetry": 0.34, "isotope": "139La", "quadrupole_coupling_size_MHz": 17.0, "highest_NQR_line_MHz": 3.61}, "Cu": {"Vzz_1e21_V_per_m2": 6.19, "asymmetry": 0.08, "Vzz_axis": "at 88° to its shortest bond (to Ge)", "isotope": "63Cu", "quadrupole_coupling_size_MHz": 32.9, "highest_NQR_line_MHz": 16.5}, "Ge1": {"Vzz_1e21_V_per_m2": 7.7, "asymmetry": 0.41, "isotope": "73Ge", "quadrupole_coupling_size_MHz": 36.5, "highest_NQR_line_MHz": 6.0}, "Ge2": {"Vzz_1e21_V_per_m2": 11.7, "asymmetry": 0.35, "isotope": "73Ge", "quadrupole_coupling_size_MHz": 55.3, "highest_NQR_line_MHz": 9.13}}}, "ground_state": {"method": "r²SCAN", "program": "dft", "energy_above_hull_meV_per_atom": 46, "magnetic_order": "antiferromagnetic"}, "notes_on_the_results": {"notes": ["By Löwdin's projections in the DFT code, Cu's d orbitals hold 9.70 electrons, and dxy + dx²−y² − (dxz + dyz)/2 − dz² is −0.04, with z along the axis of Vzz. These counts move charge from anions to cations, so they compare only between sites with like neighbours, and to about 0.03 electron. A positive imbalance makes Vzz more positive, but uneven p orbitals, which aren't counted, often outweigh it.", "Where the asymmetry is near 1, Vzz's sign and axis say little.", "The remaining notes are on the crystal's structure and ground state.", "DFT often gives a metal weak moments that the real one lacks, so this one's may not be real."]}, "run_times": {"this_property": ["r²SCAN single point with electric field gradients (20 atoms, 432 k-points, spin-polarised): 6.0 min on 16 vCPUs (Intel Xeon).", "r²SCAN single point with electric field gradients on a coarser k-mesh as a check (20 atoms, 216 k-points, spin-polarised): 3.3 min on 16 vCPUs (Intel Xeon).", "r²SCAN single point, 2 runs (20 atoms, 256 k-points, spin-polarised): 2.1 to 2.4 min each on 16 vCPUs (AMD EPYC).", "Together these used 3.6 vCPU-hours."]}}